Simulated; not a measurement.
{"formula": "Ce8Sb2S15", "space_group": "I4_1cd", "property": "a calculation that gave no result", "of": "relaxed structure and ground state", "method": {"name": "vdW-DF-cx", "program": "VASP 6.6.1", "in_general": "The crystal is relaxed with density functional theory in VASP, a plane-wave PAW code, using vdW-DF-cx, a nonlocal van der Waals functional, with spin. DFT starts from a learned potential's guess (PET-MAD or PET-OMat) where that lies near the starting structure, and from the starting structure too where the guess goes far. A few collinear magnetic orders are tried wherever a moment survives, and the relaxation keeps the starting symmetry unless such an order lowers it. All this is at 0 K, for perfectly ordered crystals, without zero-point energy, spin–orbit coupling or a Hubbard U. VASP gives the energies, forces and stresses, and our own optimiser moves the atoms and the cell, with the stress corrected for the finite cutoff."}, "notes": ["Its times may leave out other runs that it had begun."], "structure": {"relaxed_in": null, "starting_structure": "a measured one from the Crystallography Open Database", "before_relaxation": {"space_group": "I4_1cd", "cell": {"a": 15.787, "c": 19.799}, "sites": [["Ce", "16b", 0.0189, 0.1498, 0], ["Ce", "16b", 0.0196, 0.3455, 0.8804], ["Ce", "16b", 0.1383, 0.2067, 0.248], ["Ce", "16b", 0.1424, 0.3506, 0.0671], ["Sb", "16b", 0.1028, 0.2844, 0.6651], ["S", "8a", 0, 0, 0.0689], ["S", "16b", 0.0235, 0.1714, 0.3612], ["S", "16b", 0.0267, 0.3267, 0.5164], ["S", "16b", 0.0367, 0.3487, 0.1914], ["S", "16b", 0.038, 0.1475, 0.6945], ["S", "16b", 0.1569, 0.1666, 0.1011], ["S", "16b", 0.1589, 0.2464, 0.9411], ["S", "16b", 0.1606, 0.3267, 0.7778]]}}, "notes_on_the_results": {"notes": ["It was stopped before it finished."]}, "run_times": {"this_calculation": ["The learned potential PET-MAD, first guess at the structure, which DFT may not use (100 atoms): 19 s on 4 vCPUs (AMD EPYC).", "VASP, vdW-DF-cx single point, unfinished (100 atoms, 4 k-points, spin-polarised, light settings): 10 h on 32 vCPUs (AMD EPYC).", "Together these used 320 vCPU-hours."]}}